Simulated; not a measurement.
{"series": "BI3*, on the clean faces of conductors", "what_changes": "the face", "about": "These values are gathered from the members' own records, and the series may have further members that aren't given here. A pair of members is compared in the methods that have both. The methods disagree on it if two put it in opposite orders, each by more than any stated margin, and it's otherwise too close to tell if one is within that margin. Signs are counted likewise. A percentage is null where the mean size is within the margin. Agreement between methods doesn't show that they're right.", "quantities": [{"quantity": "the energy of BI3(g) → BI3*, in eV", "methods_and_checks": ["Plane-wave PAW DFT. rev-vdW-DF2 made the structures and vibrations, from starts that learned potentials proposed, and r²SCAN+rVV10, optB88-vdW and RPBE are single points on those structures. optB88-vdW is close kin to rev-vdW-DF2, so their agreement shows little, and RPBE has no dispersion, so it binds large fragments too weakly. A star marks what is adsorbed. Each fragment is alone in its cell on a clean face, where a film that grows is crowded and rough. Energies are electronic, with no zero-point energy unless they say so. Against 9 binding energies of H, O and small molecules on Ru, Rh and Ir, derived from measurements, the mean absolute error was 0.33 eV (29% of the mean size) in rev-vdW-DF2, 0.49 (43%) in r²SCAN+rVV10, 0.33 (29%) in optB88-vdW and 0.29 (25%) in RPBE. In rev-vdW-DF2, all of them were too strong. RPBE's error is mostly that of NH₃ and two alkanes, which it binds too weakly or not at all. In rev-vdW-DF2, 7 differences between them of over 0.2 eV (0.61 on average) were 25% off, and 100% had the right sign. So rev-vdW-DF2 missed our pass mark (0.2 eV and 25%, with differences under 50% off and 85% right in sign). Trends between faces are barely tested. No measured case had a halogen, a precursor or a large ligand, or was on Mo or a compound."], "members": [{"member": "Cu(111)", "note": "In DFT 3 of its 4 starts didn't stay whole, and the lowest of those became BI* + 2 I*, so this minimum may be a high and short-lived one, whose energy is no guide to how strongly the face binds it.", "rev-vdW-DF2": -1.91, "r²SCAN+rVV10": -2.5, "optB88-vdW": -1.84, "RPBE": -0.33}, {"member": "Mo(110)", "note": "In DFT 2 of its 4 starts didn't stay whole, and the lowest of those became B* + 3 I*, so this minimum may be a high and short-lived one, whose energy is no guide to how strongly the face binds it.", "rev-vdW-DF2": -1.53, "r²SCAN+rVV10": -1.71, "optB88-vdW": -1.49, "RPBE": -0.37}, {"member": "Mo(111)", "rev-vdW-DF2": -2.43, "r²SCAN+rVV10": -2.9, "optB88-vdW": -2.45, "RPBE": -0.92}, {"member": "Mo(321)", "note": "In DFT 4 of its 5 starts didn't stay whole, and the lowest of those became B* + 3 I*, so this minimum may be a high and short-lived one, whose energy is no guide to how strongly the face binds it.", "rev-vdW-DF2": -2.33, "r²SCAN+rVV10": -2.68, "optB88-vdW": -2.3, "RPBE": -0.75}], "agreement": {"margin": 0.05, "all methods but RPBE": {"on_each_member's_sign": {"agree": 4, "disagree": 0}, "on_each_pair's_order": {"agree": 6, "disagree": 0}}, "all methods": {"on_each_member's_sign": {"agree": 4, "disagree": 0}, "on_each_pair's_order": {"agree": 5, "disagree": 0, "too_close_to_tell": 1}}, "r²SCAN+rVV10 against rev-vdW-DF2": {"on_each_member's_sign": {"agree": 4, "disagree": 0}, "on_each_pair's_order": {"agree": 6, "disagree": 0}, "mean_difference": -0.397, "mean_absolute_difference_as_percent_of_the_mean_size": 19.4, "mean_absolute_difference_in_changes_between_members_as_percent_of_their_mean_size": 43.3}, "optB88-vdW against rev-vdW-DF2": {"on_each_member's_sign": {"agree": 4, "disagree": 0}, "on_each_pair's_order": {"agree": 6, "disagree": 0}, "mean_difference": 0.03, "mean_absolute_difference_as_percent_of_the_mean_size": 2.0, "mean_absolute_difference_in_changes_between_members_as_percent_of_their_mean_size": 9.0}, "RPBE against rev-vdW-DF2": {"on_each_member's_sign": {"agree": 4, "disagree": 0}, "on_each_pair's_order": {"agree": 5, "disagree": 0, "too_close_to_tell": 1}, "mean_difference": 1.46, "mean_absolute_difference_as_percent_of_the_mean_size": 71.1, "mean_absolute_difference_in_changes_between_members_as_percent_of_their_mean_size": 42.6}}}]}